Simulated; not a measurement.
{"formula": "Cu2CoF9", "space_group": "C2/m", "property": "refractive index and optical absorption", "method": {"name": "r²SCAN+U by independent particles, moved to HSE06's gap, without excitons, local fields, phonons or spin–orbit coupling", "program": "dft", "known_error": "We have no test on magnets, and in our tests on 54 other crystals with direct gaps over 1.2 eV, it missed the refractive index measured below the gap by 3% on average."}, "notes": ["The onsets share the error of HSE06's gap. In our tests on 44 magnetic insulators of 3d metals, HSE06 missed the measured gap, mostly an edge of absorption, by 0.7 eV on average, and was usually too wide.", "The remaining notes are on the crystal's structure and ground state.", "r²SCAN+U can choose the wrong magnetic order, or give one to a crystal that really has none.", "With a U, an order of the d orbitals can distort a crystal far more than it really does."], "caution": "Some of these results are doubtful; see the notes after them.", "values": {"refractive_index_at_long_wavelengths": 1.95, "electronic_permittivity": 3.8, "refractive_index_at_589_nm": 2.13, "refractive_index_at_589_nm_by_polarisation": {"at 20° from c": 2.11, "along b": 2.13, "at 20° from a": 2.14}, "birefringence_at_long_wavelengths": 0.019, "birefringence_at_589_nm": 0.032, "abbe_number": 6.3, "onset_of_direct_absorption_at_1_per_μm_eV": 3.14, "onset_above_band_gap_eV": 0.35, "onset_of_direct_absorption_at_10_per_μm_eV": 3.39, "direct_absorption_at_589_nm_per_μm": 0, "efficiency_of_an_ideal_solar_cell_0.5_μm_thick_by_direct_absorption_percent": 3.3}, "structure": {"cell": {"a": 9.177, "b": 5.326, "c": 6.467, "beta": 90.49}, "sites": [["Cu", "4i", 0.334, 0, 0.6647], ["Co", "2a", 0, 0, 0], ["F", "2d", 0, 0.5, 0.5], ["F", "4f", 0.25, 0.25, 0.5], ["F", "4i", 0.1714, 0, 0.8357], ["F", "8j", 0.08, 0.2518, 0.1676]], "relaxed_in": "r²SCAN+U (U = 2.3 eV on Co)", "starting_structure": "a calculated one, made by putting other elements into a structure from the Materials Project or the Crystallography Open Database and relaxing it with the learned potential PET-OMat"}, "ground_state": {"method": "r²SCAN+U", "program": "dft", "energy_above_hull_meV_per_atom": 36, "magnetic_order": "antiferromagnetic"}, "notes_on_the_results": {"notes": ["Every transition is moved up by 1.57 eV, which makes the least direct gap 2.83 eV, as in HSE06. The band gap in HSE06 is 2.80 eV, and without phonons nothing is absorbed between the two.", "The transition across r²SCAN+U's least direct gap is forbidden or nearly so: its Kane energy 2|p|²/m is under 0.01 eV. The first transition at that point whose mean Kane energy is 1 eV or more lies 0.82 eV higher.", "Direct absorption that is under 1 per μm, but can still matter in a thick piece, begins at the least direct gap of 2.83 eV.", "The polarisations' onsets lie close together: their spread, from where one reaches 1 per μm to where all do, is 0.07 eV.", "Up to 10 eV, the mean ε₂, smoothed, has peaks of 12 at 3.8 eV, 3.6 at 5.1 eV, 1.7 at 6.9 eV and 0.33 at 9.3 eV.", "Sunlight (AM1.5G) offers 3.1 mA/cm² above the band gap of 2.80 eV, of which a film 500 nm thick on a mirror, with no reflection at its front, absorbs 1.5. With only the radiative loss of a perfect absorber with that gap, a film's efficiency would be 3.3%. That is as uncertain as the absorption near the edge.", "The shift exceeds the gap that it corrects, so the strength of the absorption near the edge is uncertain. Where that absorption is strong, the index is uncertain too, even at long wavelengths. In a magnet one shift for all transitions is crude, and those within an ion's own shell, which colour many such crystals, are missing.", "The remaining notes are on the crystal's structure and ground state.", "The crystal's structure is within 0.1 Å of space group P-3m1.", "The crystal's relaxation began in space group P-3m1 with 12 atoms in the primitive cell, and didn't keep that symmetry.", "The crystal has moments on Cu, which has no U, and in our tests on such compounds the gap in r²SCAN+U was typically a third of HSE06's."]}, "run_times": {"this_property": ["HSE06 single point with band energies (24 atoms, 30 k-points, bands at 5 k-points, spin-polarised): 80 s on 16 vCPUs (AMD EPYC).", "r²SCAN+U single point with independent-particle optics, 2 runs (24 atoms, 120 k-points, spin-polarised): 39 s (1 k-point for the optics, 41 empty bands) and 28 min (80 empty bands) on 16 vCPUs (AMD EPYC).", "Together these used 7.9 vCPU-hours."]}}